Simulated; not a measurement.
{"formula": "LaZn2Al", "space_group": "Amm2", "property": "optical response and colour of a metal", "method": {"name": "r²SCAN", "program": "dft", "known_error": "In our tests on 21 metals, its reflectance near 633 nm missed the measured one by 4 percentage points in the median, but by 19 to 28 in copper, TiN and AuAl₂, and in an earlier test by 38 in VN."}, "notes": ["The spectrum is that of independent particles, without local fields or spin–orbit coupling. The free electrons' damping isn't calculated, but taken as 0.1 eV. The transitions between bands are smeared by 0.1 eV, and their lifetimes, which would smooth peaks and dips, are left out.", "A reflectance is a flat surface's at normal incidence, and the colour is that of its mirror reflection in daylight. They and ε are means over polarisations. The film is free-standing and has that mean ε, and the sunlight is AM1.5G. The sphere is far smaller than the wavelength, and a value for a range is a mean over photon energy. The dip is the lowest clear local minimum from 390 to 750 nm, and its place is only rough.", "r²SCAN misplaces the f levels of La, so the transitions from or to them are unreliable.", "The lowest plasmon is taken as the first energy at which ε₁ rises through zero with an ε₂ under 2, or under 5 if that zero is sharp. The strongest peak of energy loss can lie far higher. Over 8 eV ε₁ often grazes zero, so the plasmon can be many eV wide, and another zero could have counted. Its energy hasn't been tested against measurement."], "structure": {"cell": {"a": 6.704, "b": 4.669, "c": 10.553}, "sites": [["La", "2a", 0, 0, 0], ["La", "2b", 0.5, 0, 0.2034], ["Zn", "2a", 0, 0, 0.3011], ["Zn", "2b", 0.5, 0, 0.899], ["Zn", "4c", 0.3127, 0, 0.4817], ["Al", "4c", 0.1941, 0, 0.7184]], "relaxed_in": "r²SCAN", "starting_structure": "a calculated one from the Alexandria database"}, "values": {"unscreened_plasma_energy_of_free_electrons_eV": 2.39, "least_unscreened_plasma_energy_over_polarisations_eV": 2.26, "polarisation_of_plasmon_and_onset": "none, as they are those of the mean ε", "lowest_plasmon_eV": 12.82, "interband_onset_eV": null, "reflectance_percent": {"450 nm": 64, "550 nm": 64, "633 nm": 63, "650 nm": 62}, "permittivity_at_633_nm": {"ε1": -1.5, "ε2": 35}, "dip_in_reflectance": {"wavelength_nm": 740, "reflectance_percent": 59}, "interband_ε2": {"0.5 eV": 53, "0.75 eV": 55, "1 eV": 49, "1.25 eV": 37, "1.5 eV": 36, "2 eV": 34, "3 eV": 13, "5 eV": 6.8}, "plasmonic_quality_−ε1/ε2_at_633_nm": 0.04, "colour_CIELAB": {"L*": 84, "a*": 0, "b*": 0, "C*": 0}, "sunlight_absorbed_by_an_opaque_piece_percent": 38, "daylight_through_a_10_nm_film_percent": 15, "width_of_hyperbolic_range_eV": 0.0, "absorption_of_a_small_sphere_in_water_um2_per_um3": {"400 to 700 nm": 12, "700 to 1350 nm": 3.7}, "mean_interband_ε2_from_800_to_2500_nm": 46}, "ground_state": {"method": "r²SCAN", "program": "dft", "energy_above_hull_meV_per_atom": 73, "magnetic_order": "none"}, "notes_on_the_results": {"notes": ["The free electrons' plasma energy is 2.39 eV (2.3 along a, 2.4 along b and 2.5 along c). The mean ε₁ first rises through zero at 0.23 eV, but with an ε₂ of 75 that is too damped to count as a plasmon. The lowest zero that is sharp, or has little loss, is the plasmon at 12.82 eV.", "Up to 8 eV, the mean ε₂ of the transitions between bands has a local peak of 57 at 0.6 eV. It is already over 1 at 0.3 eV, the lowest energy that is looked at, so no onset is given. A clear window, in which it stays under 1 just above the plasmon, is looked for only where the plasmon lies under 5 eV.", "At 633 nm, by axis, ε is −3.7 + 35i along a, 4.8 + 32i along b and −5.6 + 38i along c. Depending on the polarisation, it reflects 64% along a, 59% along b and 66% along c, a contrast of 7 points.", "The absorption of a small sphere of it in water has no strong, clear peak between 0.5 and 5 eV, but rises to 75 μm² per μm³ by 5 eV. The sphere's plasmon needs ε₁ near −3.5 and a small ε₂.", "From 0.88 eV to 1.18 eV, ε₁ is negative for one polarisation and positive for another, and that is the widest of several such stretches. But to count as hyperbolic it has to be larger in size than ε₂ in both, and no such range is 0.05 eV wide. Within that stretch it comes nearest at 1.04 eV, where ε is −7.0 + 46i along a, 16 + 48i along b and 19 + 48i along c.", "The remaining notes are on the crystal's structure and ground state.", "Another structure of this formula, one from Alexandria in space group Cmcm, lies 36 meV per atom below the crystal."]}, "run_times": {"this_property": ["r²SCAN single point with independent-particle optics (8 atoms, 384 k-points, 111 bands, k·p interpolation between the k-points): 3.4 min on 4 vCPUs (Intel Xeon)."]}}